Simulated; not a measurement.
{"formula": "BiCu2VO6", "space_group": "P-1", "property": "electric field gradients and quadrupole couplings", "method": {"name": "r²SCAN+U (U = 3 eV on Cu and 1 eV on V)", "program": "dft", "known_error": "In our tests on 74 crystals, none a known magnet or with a U, 83 quadrupole couplings lay typically 10% from the measured ones, but small ones can be far off, and in four salts with nearly degenerate d orbitals Fe's Mössbauer splittings were mostly 1.6 to 3 times too large."}, "notes": ["The gradients are for atoms at rest. Vzz is the tensor's principal value of largest size. A coupling is the size of eQVzz/h, for the isotope's tabulated quadrupole moment Q (Stone, IAEA, INDC(NDS)-0833, 2021, and for Bi arXiv:2503.19488). A site's number counts its element's sites in the structure's order. The gradients are calculated with harder PAW data than usual, which can change the gradients at elements other than Bi by about a tenth.", "Spin–orbit coupling is left out, which can move the gradients at and beside Bi. In our tests it moved some heavy elements' by next to nothing, and Bi's in Bi₂Se₃ by over half.", "The remaining notes are on the crystal's structure and ground state.", "In our tests on ten oxides and oxychlorides of divalent Cu, the gap in r²SCAN with a U missed measured ones by 0.4 eV on average, and was from 1.0 too narrow to 0.4 too wide.", "r²SCAN+U can choose the wrong magnetic order, or give one to a crystal that really has none.", "Where Cu is beyond divalent, the gap and the moments can be false: r²SCAN with a U gave both to LaCuO₃, whose films are paramagnetic metals (Wang et al., arXiv:2504.07369, 2025)."], "caution": "Some of these results are doubtful; see the notes after them.", "structure": {"cell": {"a": 7.806, "b": 9.018, "c": 12.849, "alpha": 90.78, "beta": 107.67, "gamma": 115.41}, "sites": [["Bi", "2i", 0.0809, 0.0335, 0.1542], ["Bi", "2i", 0.0997, 0.7087, 0.4681], ["Bi", "2i", 0.1294, 0.4088, 0.8352], ["Cu", "2i", 0.232, 0.4651, 0.3606], ["Cu", "2i", 0.2381, 0.821, 0.0248], ["Cu", "2i", 0.2431, 0.1763, 0.7006], ["Cu", "2i", 0.3527, 0.8244, 0.2958], ["Cu", "2i", 0.3873, 0.5217, 0.6325], ["Cu", "2i", 0.4092, 0.1889, 0.9799], ["V", "2i", 0.2849, 0.8507, 0.7692], ["V", "2i", 0.3142, 0.154, 0.4621], ["V", "2i", 0.3257, 0.4908, 0.1242], ["O", "2i", 0.0366, 0.7891, 0.7321], ["O", "2i", 0.0821, 0.3552, 0.0738], ["O", "2i", 0.1324, 0.6236, 0.3118], ["O", "2i", 0.1547, 0.8153, 0.1558], ["O", "2i", 0.1655, 0.4902, 0.4935], ["O", "2i", 0.1765, 0.1482, 0.5421], ["O", "2i", 0.1797, 0.0103, 0.0016], ["O", "2i", 0.1821, 0.9861, 0.3565], ["O", "2i", 0.183, 0.3622, 0.6831], ["O", "2i", 0.1999, 0.1884, 0.8439], ["O", "2i", 0.3273, 0.7198, 0.7001], ["O", "2i", 0.3618, 0.6724, 0.0656], ["O", "2i", 0.3784, 0.8557, 0.9131], ["O", "2i", 0.3862, 0.3425, 0.4113], ["O", "2i", 0.3962, 0.0506, 0.732], ["O", "2i", 0.4088, 0.5389, 0.2698], ["O", "2i", 0.4634, 0.4091, 0.092], ["O", "2i", 0.4713, 0.8469, 0.4548]], "relaxed_in": "r²SCAN+U (U = 3 eV on Cu and 1 eV on V)", "starting_structure": "a calculated one from the Materials Project"}, "values": {"sites": {"Bi1": {"Vzz_1e21_V_per_m2": -31.5, "asymmetry": 0.35, "Vzz_axis": "at 37° to its shortest bond (to O)", "isotope": "209Bi", "quadrupole_coupling_size_MHz": 321, "highest_NQR_line_MHz": 53.0}, "Bi2": {"Vzz_1e21_V_per_m2": -37.4, "asymmetry": 0.17, "Vzz_axis": "at 48° to its shortest bond (to O)", "isotope": "209Bi", "quadrupole_coupling_size_MHz": 382, "highest_NQR_line_MHz": 63.5}, "Bi3": {"Vzz_1e21_V_per_m2": -38.0, "asymmetry": 0.15, "isotope": "209Bi", "quadrupole_coupling_size_MHz": 388, "highest_NQR_line_MHz": 64.6}, "Cu1": {"Vzz_1e21_V_per_m2": -15.6, "asymmetry": 0.37, "isotope": "63Cu", "quadrupole_coupling_size_MHz": 83.1, "highest_NQR_line_MHz": 42.5}, "Cu2": {"Vzz_1e21_V_per_m2": -16.6, "asymmetry": 0.1, "isotope": "63Cu", "quadrupole_coupling_size_MHz": 88.5, "highest_NQR_line_MHz": 44.3}, "Cu3": {"Vzz_1e21_V_per_m2": -12.4, "asymmetry": 0.04, "isotope": "63Cu", "quadrupole_coupling_size_MHz": 65.9, "highest_NQR_line_MHz": 33.0}, "Cu4": {"Vzz_1e21_V_per_m2": -14.0, "asymmetry": 0.16, "isotope": "63Cu", "quadrupole_coupling_size_MHz": 74.5, "highest_NQR_line_MHz": 37.4}, "Cu5": {"Vzz_1e21_V_per_m2": -15.8, "asymmetry": 0.44, "isotope": "63Cu", "quadrupole_coupling_size_MHz": 83.9, "highest_NQR_line_MHz": 43.3}, "Cu6": {"Vzz_1e21_V_per_m2": -16.7, "asymmetry": 0.18, "isotope": "63Cu", "quadrupole_coupling_size_MHz": 89.0, "highest_NQR_line_MHz": 44.7}, "V1": {"Vzz_1e21_V_per_m2": -1.38, "asymmetry": 0.34, "isotope": "51V", "quadrupole_coupling_size_MHz": 1.74, "highest_NQR_line_MHz": 0.368}, "V2": {"Vzz_1e21_V_per_m2": -3.08, "asymmetry": 0.52, "isotope": "51V", "quadrupole_coupling_size_MHz": 3.87, "highest_NQR_line_MHz": 0.807}, "V3": {"Vzz_1e21_V_per_m2": -1.06, "asymmetry": 0.46, "isotope": "51V", "quadrupole_coupling_size_MHz": 1.33, "highest_NQR_line_MHz": 0.278}, "O1": {"Vzz_1e21_V_per_m2": -1.0, "asymmetry": 0.92, "isotope": "17O", "quadrupole_coupling_size_MHz": 0.618, "highest_NQR_line_MHz": 0.165}, "O2": {"Vzz_1e21_V_per_m2": -1.77, "asymmetry": 0.66, "isotope": "17O", "quadrupole_coupling_size_MHz": 1.1, "highest_NQR_line_MHz": 0.307}, "O3": {"Vzz_1e21_V_per_m2": -2.48, "asymmetry": 0.42, "isotope": "17O", "quadrupole_coupling_size_MHz": 1.54, "highest_NQR_line_MHz": 0.446}, "O4": {"Vzz_1e21_V_per_m2": -1.33, "asymmetry": 0.33, "isotope": "17O", "quadrupole_coupling_size_MHz": 0.82, "highest_NQR_line_MHz": 0.241}, "O5": {"Vzz_1e21_V_per_m2": 1.02, "asymmetry": 0.83, "isotope": "17O", "quadrupole_coupling_size_MHz": 0.629, "highest_NQR_line_MHz": 0.171}, "O6": {"Vzz_1e21_V_per_m2": 3.75, "asymmetry": 0.66, "isotope": "17O", "quadrupole_coupling_size_MHz": 2.32, "highest_NQR_line_MHz": 0.649}, "O7": {"Vzz_1e21_V_per_m2": -1.22, "asymmetry": 0.44, "isotope": "17O", "quadrupole_coupling_size_MHz": 0.755, "highest_NQR_line_MHz": 0.219}, "O8": {"Vzz_1e21_V_per_m2": -2.08, "asymmetry": 0.67, "isotope": "17O", "quadrupole_coupling_size_MHz": 1.29, "highest_NQR_line_MHz": 0.36}, "O9": {"Vzz_1e21_V_per_m2": 2.45, "asymmetry": 0.64, "isotope": "17O", "quadrupole_coupling_size_MHz": 1.52, "highest_NQR_line_MHz": 0.426}, "O10": {"Vzz_1e21_V_per_m2": 1.22, "asymmetry": 0.56, "isotope": "17O", "quadrupole_coupling_size_MHz": 0.755, "highest_NQR_line_MHz": 0.215}, "O11": {"Vzz_1e21_V_per_m2": -2.1, "asymmetry": 0.48, "isotope": "17O", "quadrupole_coupling_size_MHz": 1.3, "highest_NQR_line_MHz": 0.375}, "O12": {"Vzz_1e21_V_per_m2": -4.59, "asymmetry": 0.6, "isotope": "17O", "quadrupole_coupling_size_MHz": 2.84, "highest_NQR_line_MHz": 0.803}, "O13": {"Vzz_1e21_V_per_m2": -3.86, "asymmetry": 0.67, "isotope": "17O", "quadrupole_coupling_size_MHz": 2.39, "highest_NQR_line_MHz": 0.668}, "O14": {"Vzz_1e21_V_per_m2": -5.05, "asymmetry": 0.21, "isotope": "17O", "quadrupole_coupling_size_MHz": 3.12, "highest_NQR_line_MHz": 0.929}, "O15": {"Vzz_1e21_V_per_m2": -5.94, "asymmetry": 0.25, "isotope": "17O", "quadrupole_coupling_size_MHz": 3.67, "highest_NQR_line_MHz": 1.09}, "O16": {"Vzz_1e21_V_per_m2": -2.64, "asymmetry": 0.56, "isotope": "17O", "quadrupole_coupling_size_MHz": 1.63, "highest_NQR_line_MHz": 0.464}, "O17": {"Vzz_1e21_V_per_m2": 1.32, "asymmetry": 0.48, "isotope": "17O", "quadrupole_coupling_size_MHz": 0.819, "highest_NQR_line_MHz": 0.236}, "O18": {"Vzz_1e21_V_per_m2": -3.51, "asymmetry": 0.93, "isotope": "17O", "quadrupole_coupling_size_MHz": 2.17, "highest_NQR_line_MHz": 0.581}}}, "ground_state": {"method": "r²SCAN+U", "program": "dft", "energy_above_hull_meV_per_atom": 23, "magnetic_order": "ferrimagnetic"}, "notes_on_the_results": {"notes": ["By Löwdin's projections, Bi1's p orbital along the axis of Vzz holds 0.62 electrons, and the two across it 0.51 each on average; Bi2's p orbital along the axis of Vzz holds 0.63 electrons, and the two across it 0.50 each on average; Bi3's p orbital along the axis of Vzz holds 0.64 electrons, and the two across it 0.51 each on average. These counts move charge from anions to cations, so they compare only between sites with like neighbours, and to about 0.03 electron. In our tests an imbalance of under 0.2 electron followed the gradient poorly.", "The gradients are those of the magnetic state, whose order, uneven filling of the orbitals or slight distortion can give a site a gradient or an asymmetry that the structure's symmetry forbids. Where it makes a site's atoms differ, the largest is given. Vzz runs from −2.48 to −2.04 at O3. An NQR line leaves out the hyperfine field of that order, which would split it.", "Where the asymmetry is near 1, Vzz's sign and axis say little.", "The remaining notes are on the crystal's structure and ground state.", "The crystal's relaxation moved far from the starting structure.", "The crystal's relaxation began in space group C2/m with 60 atoms in the primitive cell, and didn't keep that symmetry.", "Its opposed Cu moments are equal, as in an antiferromagnet, and it counts as ferrimagnetic only because no symmetry relates their sites.", "The pattern of the opposed spins is in doubt, since the order that was lowest in rougher runs seems to lack a change of structure by which the ground state gained.", "The electrons with a U may settle in several states, and this is the lowest that a search found in this cell."]}, "run_times": {"this_property": ["r²SCAN+U single point with electric field gradients (60 atoms, 60 k-points, spin-polarised, 800 eV cutoff): 20 min on 32 vCPUs (AMD EPYC).", "r²SCAN+U single point (60 atoms, 60 k-points, spin-polarised): 14 min on 16 vCPUs (AMD EPYC).", "Together these used 15 vCPU-hours."]}}